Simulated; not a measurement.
{"formula": "Fe2HfIn", "space_group": "Pmma", "property": "relaxed structure and formation energy", "method": {"name": "r²SCAN", "program": "dft", "known_error": "On magnetic metals in our tests, it missed measured formation enthalpies by 0.08 eV per atom and volumes by 2% on average. Its competing phases and elements may have used any of our builds. Put on one zero, their energies agreed within 0.13 meV per atom in nine of ten, but about one magnetic run in fifty ended in another state."}, "notes": ["A learned potential took the relaxation's first steps, and DFT finished it. No distortion of lower symmetry was looked for, except any that an order of spins or orbitals brings, so the crystal may be unstable against one.", "The values with spin–orbit coupling rest on a further run, with no atom moved and the spins started along c. All the others leave it out.", "The hull is built from a list of measured and predicted phases of these elements, in the same method. Most of those were relaxed by a learned potential and then loosely by DFT, which in a few left the potential's cell as it was.", "In our tests the cohesive energies of 22 transition metals missed by 0.4 eV per atom on average, and a compound carries its elements' errors in proportion.", "The states at the Fermi level are averaged over about 0.1 eV.", "A label such as Fe1 counts that element's sites, in the structure's order.", "Our list of phases has no other structure of this formula, so none was compared.", "r²SCAN puts the magnetic metals Cr, Fe and Co too low in energy beside many of their compounds, so one that has been made can seem unstable, most of all where that element is among its competing phases. In our tests, the formation energies of CoSb, Co₂P, Zr₂Co, HfCo₂, FeGe, FeSi and Cr₃Si lay about 0.1 to 0.2 eV per atom above measured ones, but those of Pt's alloys with Cr or Fe (CrPt₃, FePt, FePt₃ and Fe₃Pt) lay about as far below.", "r²SCAN can give a metal moments that are too large, or that the real one lacks, and can choose the wrong order."], "values": {"formation_energy_eV_per_atom": -0.103, "energy_above_hull_meV_per_atom": 102, "cohesive_energy_eV_per_atom": 4.63, "band_gap_eV": 0.0, "states_at_fermi_level_per_eV_per_atom": 0.53, "unenhanced_sommerfeld_coefficient_mJ_per_K2_per_mol_of_atoms": 1.26, "density_g_per_cm3": 10.05, "volume_Å3_per_atom": 16.73, "magnetic_order": "antiferromagnetic", "kind_of_order_is_decided_in_this_method": true, "net_moment_μB_per_formula_unit": 0.0, "formation_energy_with_spin_orbit_eV_per_atom": -0.106, "band_gap_with_spin_orbit_eV": 0.0, "states_at_fermi_level_with_spin_orbit_per_eV_per_atom": 0.53, "dimensions_of_bonding": 3, "is_polar": false, "nearest_neighbours_Å": {"Fe–Fe": 2.42, "Fe–Hf": 2.58, "Fe–In": 2.7}, "neighbours": {"Fe1": "6 Fe (4 at 2.42 and 2 at 2.46 Å), 2 In at 2.81 Å and 4 Hf at 3.00 Å", "Fe2": "6 Fe (4 at 2.42 and 2 at 2.81 Å), 3 Hf (1 at 2.58 and 2 at 2.75 Å) and 2 In at 2.70 Å", "Hf": "7 Fe (1 at 2.58, 2 at 2.75 and 4 at 3.00 Å) and 6 In (2 at 3.16 and 4 at 3.22 Å)", "In": "4 Fe (2 at 2.70 and 2 at 2.81 Å), 2 In at 3.08 Å and 6 Hf (2 at 3.16 and 4 at 3.22 Å)"}, "shortest_distances_of_other_pairs_Å": {"Hf–Hf": 3.94}, "lowest_mixture_of_other_formulas": [{"formula": "HfFe5", "space_group": "F-43m", "share_of_atoms": 0.4, "formation_energy_eV_per_atom": -0.133, "structure_is_by_analogy": true}, {"formula": "Hf2In5", "space_group": "P4/mbm", "share_of_atoms": 0.35, "formation_energy_eV_per_atom": -0.251, "structure_is_from": "the Materials Project"}, {"formula": "HfFe2", "space_group": "Fd-3m", "share_of_atoms": 0.25, "formation_energy_eV_per_atom": -0.256, "structure_is_from": "the Materials Project"}], "energy_above_that_mixture_meV_per_atom": 102}, "structure": {"cell": {"a": 4.926, "b": 3.936, "c": 6.904}, "sites": [["Fe", "2a", 0, 0, 0], ["Fe", "2f", 0.25, 0.5, 0.0986], ["Hf", "2f", 0.25, 0.5, 0.7253], ["In", "2e", 0.25, 0, 0.3666]], "relaxed_in": "r²SCAN", "before_relaxation": {"source": "a calculated one from the Alexandria database", "space_group": "Pmma", "cell": {"a": 4.931, "b": 3.921, "c": 6.941}, "sites": [["Fe", "2a", 0, 0, 0], ["Fe", "2f", 0.25, 0.5, 0.0961], ["Hf", "2f", 0.25, 0.5, 0.7351], ["In", "2e", 0.25, 0, 0.3666]]}}, "notes_on_the_results": {"notes": ["The formation energy is relative to ferromagnetic bcc Fe, hcp Hf and tetragonal In."]}, "run_times": {"relaxation_and_ground_state": ["The learned potential PET-OMat, first guess at the structure, which DFT may not use (8 atoms): 9 s on 4 vCPUs (AMD EPYC).", "r²SCAN single point, 11 runs (8 atoms): from 15 s (240 k-points, light settings) to 64 s (240 k-points, spin-polarised, light settings) on 4 vCPUs (Intel Xeon), summing to 7.5 min.", "r²SCAN single point, 20 runs (spin-polarised): from 7 s (16 atoms, 120 k-points, light settings) to 88 s (16 atoms, 128 k-points, light settings) on 16 vCPUs, summing to 6.9 min.", "r²SCAN relaxation, 3 runs (spin-polarised): from 20 s (8 atoms, 280 k-points, 7 steps) to 83 s (16 atoms, 140 k-points, 10 steps) on 16 vCPUs (Intel Xeon), summing to 2.2 min.", "r²SCAN single point, 2 runs (8 atoms, spin-polarised, light settings): 81 s (240 k-points) and 86 s (224 k-points) on 4 vCPUs (Intel Xeon).", "r²SCAN single point with band energies (16 atoms, 330 k-points, bands at 174 k-points, spin-polarised): 35 s on 16 vCPUs (AMD EPYC).", "r²SCAN single point with density of states (16 atoms, 96 k-points, 768-point k-mesh for the density of states, spin-polarised): 52 s on 16 vCPUs (AMD EPYC).", "r²SCAN+SOC single point with density of states (16 atoms, 96 k-points, 768-point k-mesh for the density of states): 3.5 min on 16 vCPUs (Intel Xeon).", "Together these used 4.4 vCPU-hours."]}}